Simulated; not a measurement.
{"material": "amorphous Ti₆₁Ge₂₂Nb₁₇ oxide", "family": "optical oxide films and glasses", "design": {"base": "Ti", "second": "Nb", "second_percent": 17, "third": "Ge", "third_percent": 22, "fourth": null, "fourth_percent": 0}, "nominal_atomic_percent": {"Ge": 7.13, "Nb": 5.51, "O": 67.59, "Ti": 19.77}, "method": "One cell of this glass, which learned potentials quenched from the melt and DFT then relaxed. One cell's values scatter about the glass's. Springs kept the hot anions from pairing. So fast a quench leaves more disorder than a real glass has, and the composition may really crystallise or unmix. VASP then calculated the cells in r²SCAN+rVV10 at one k-point, without spin. A cell counts as relaxed if no force is over 0.15 eV/Å. A learned potential proposes how the ions follow a strain or a field, and directions in which it slides are pinned. That can leave one cell's modulus a fifth too high. The moduli are Voigt's averages, an upper bound. Neighbours are counted within 1.32 times the cation's usual distance to its three nearest anions, and their means are over the cations. The mean bond length averages each kind of bond's median. The formation energy is from the elements' crystals and molecules, whose runs had their own cutoff and k-meshes, with no correction. The electrons' responses are plain r²SCAN's. The spectrum is of independent electrons on a finer mesh, with the empty bands raised by HSE06's shift. Tauc's line is fitted where α is 30,000 to 200,000 per cm, and no gap is given where it ends well below the cells' lowest transitions. The index is at 633 nm, from ε∞ in a finite field, with that spectrum's dispersion.", "check_against_measurements": {"summary": "Against measurements on dense films and bulk glasses of oxides and oxynitrides, this method's mean error, and its root-mean-square error in a change, were: density 1% low and 5% (45 cases); Young's modulus 18% low and 21% (29 cases); index 1% high and 3% (34 cases); dielectric constant κ 3% low and 37% (76 cases); Tauc gap 13% low and 23% (31 cases, and 1 with no value). Over amorphous materials of all sorts, they were 1% high and 2% for 50 bond lengths, and 1% high and 13% for 53 coordination numbers. No formation energy or thermal conductivity was compared.", "properties": {"density": {"bar": "met", "least_change_taken_as_resolved": "12%"}, "Young's modulus": {"bar": "missed, with an error in a change of 21% (23% among films), against a bar of 11% and 64% for predicting no change", "least_change_taken_as_resolved": "26%"}, "refractive index": {"bar": "missed, with an error in a change of 4.1% among films, against a bar of 3.5% and 19% for predicting no change", "least_change_taken_as_resolved": "7%"}, "dielectric constant κ": {"bar": "missed, with an error in a change of 37% (45% among films), against a bar of 15% and 90% for predicting no change", "least_change_taken_as_resolved": "57%"}, "Tauc gap": {"bar": "missed, with an error in a change of 23%, against a bar of 9% and 39% for predicting no change", "least_change_taken_as_resolved": "26%"}, "mean bond length": {"bar": "missed, with an error in a change of 2.7% among films, against a bar of 2% and 22% for predicting no change", "least_change_taken_as_resolved": "4%"}, "mean coordination number": {"bar": "missed, with an error in a change of 13% (15% among films), against a bar of 10% and 69% for predicting no change", "least_change_taken_as_resolved": "17%"}}}, "atoms_in_the_cell": {"Ge": 7, "Nb": 6, "O": 69, "Ti": 20}, "density_g_per_cm3": 4.15, "youngs_modulus_gpa": 101.155, "mean_coordination": 5.485, "mean_bond_length_angstrom": 1.922, "formation_energy_ev_per_atom": -2.866, "static_dielectric_constant": 21.604, "refractive_index": 2.232, "tauc_gap_ev": 4.157, "bulk_modulus_gpa": 86.068, "shear_modulus_gpa": 38.783, "electronic_dielectric_constant": 4.722, "hse06_gap_between_levels_at_gamma_ev": 4.275, "failures": [], "structure_from_the_learned_potential": {"cubic_cell_side_angstrom": 10.789, "positions_angstrom": {"Ge": [[8.8, 0.234, 10.37], [2.674, 1.979, 9.691], [5.588, 8.803, 9.762], [9.202, 0.253, 7.479], [8.55, 3.655, 9.285], [3.672, 3.403, 4.586], [2.661, 1.407, 2.807]], "Nb": [[9.634, 8.091, 10.14], [6.072, 1.029, 9.397], [8.139, 4.156, 3.102], [5.202, 6.141, 3.561], [2.082, 4.467, 7.386], [9.512, 1.692, 4.432]], "O": [[8.694, 9.501, 0.695], [8.551, 1.427, 6.119], [2.713, 0.029, 6.74], [2.882, 3.137, 3.061], [4.47, 8.153, 0.313], [0.134, 0.556, 7.339], [2.433, 0.788, 4.435], [0.464, 8.97, 10.509], [8.842, 9.661, 6.418], [3.28, 8.216, 6.129], [4.638, 7.877, 8.487], [6.879, 8.022, 7.15], [2.384, 9.436, 1.646], [4.266, 5.041, 4.798], [4.374, 9.974, 3.594], [9.222, 9.834, 9.079], [8.072, 8.568, 3.746], [6.047, 5.593, 7.928], [2.016, 6.426, 1.4], [3.031, 5.763, 10.088], [6.555, 6.923, 1.928], [8.472, 6.022, 6.436], [9.582, 3.152, 10.563], [1.892, 8.94, 4.35], [8.83, 7.047, 0.931], [3.898, 0.815, 1.72], [7.516, 4.414, 1.32], [9.439, 7.379, 8.479], [2.519, 3.191, 5.896], [9.665, 2.557, 2.549], [1.97, 6.439, 4.152], [5.096, 10.345, 10.64], [6.688, 3.651, 6.178], [5.854, 1.669, 7.401], [10.349, 0.773, 0.229], [6.251, 9.496, 2.15], [9.39, 3.707, 7.757], [0.139, 7.847, 2.546], [7.274, 0.975, 0.107], [2.849, 6.185, 7.346], [9.418, 5.569, 3.0], [8.113, 5.377, 9.592], [4.425, 1.977, 9.726], [2.019, 2.397, 8.099], [2.203, 0.328, 10.04], [1.182, 1.189, 1.877], [3.974, 7.537, 2.652], [0.303, 2.073, 5.212], [5.125, 9.905, 5.931], [0.72, 5.323, 6.267], [4.027, 4.149, 8.049], [6.251, 10.119, 8.608], [7.577, 2.475, 3.917], [0.996, 4.654, 8.861], [8.408, 1.246, 8.754], [9.349, 3.856, 4.824], [4.573, 5.162, 2.076], [7.081, 7.79, 9.982], [9.937, 10.656, 4.12], [6.815, 5.177, 3.892], [6.923, 0.207, 4.583], [0.438, 4.452, 1.422], [10.776, 7.908, 5.633], [6.833, 3.157, 9.239], [0.019, 6.388, 10.581], [5.373, 5.787, 10.438], [4.911, 2.196, 4.784], [5.645, 7.65, 4.8], [1.837, 3.072, 10.784]], "Ti": [[4.389, 5.969, 8.733], [7.724, 8.408, 1.957], [6.541, 1.849, 5.536], [9.691, 4.748, 6.306], [10.765, 2.631, 1.074], [6.122, 9.545, 4.122], [3.882, 6.461, 0.947], [7.73, 6.715, 7.94], [1.365, 5.094, 10.621], [4.33, 9.799, 1.599], [10.5, 6.265, 1.755], [1.688, 7.205, 5.687], [7.073, 5.931, 0.336], [1.982, 7.856, 2.849], [5.137, 8.263, 6.567], [5.826, 3.605, 7.693], [1.557, 1.349, 6.512], [3.239, 9.973, 5.173], [9.543, 9.039, 4.926], [1.184, 10.439, 0.526]]}}, "structure_relaxed_by_dft": {"cubic_cell_side_angstrom": 10.776, "positions_angstrom": {"Ge": [[8.771, 0.26, 10.381], [2.591, 1.977, 9.687], [5.617, 8.795, 9.732], [9.242, 0.275, 7.489], [8.58, 3.456, 9.191], [3.675, 3.432, 4.582], [2.671, 1.412, 2.816]], "Nb": [[9.581, 8.088, 10.109], [5.967, 1.048, 9.422], [8.13, 4.121, 3.085], [5.219, 6.148, 3.549], [2.064, 4.462, 7.392], [9.514, 1.693, 4.438]], "O": [[8.618, 9.476, 0.658], [8.554, 1.417, 6.144], [2.766, 0.02, 6.748], [2.87, 3.147, 3.064], [4.519, 8.138, 0.318], [0.195, 0.488, 7.272], [2.436, 0.778, 4.445], [0.402, 8.996, 10.498], [8.845, 9.65, 6.419], [3.322, 8.167, 6.066], [4.638, 7.891, 8.47], [6.888, 8.015, 7.152], [2.385, 9.42, 1.631], [4.269, 5.069, 4.811], [4.371, 9.933, 3.597], [9.156, 9.883, 9.04], [8.058, 8.567, 3.74], [6.001, 5.593, 7.878], [2.024, 6.445, 1.391], [3.021, 5.769, 10.085], [6.55, 6.893, 1.92], [8.436, 6.02, 6.392], [9.6, 3.204, 10.575], [1.879, 8.933, 4.346], [8.791, 7.021, 0.906], [3.904, 0.808, 1.731], [7.501, 4.383, 1.304], [9.418, 7.363, 8.451], [2.543, 3.19, 5.906], [9.647, 2.574, 2.561], [1.969, 6.421, 4.126], [5.032, 10.338, 10.592], [6.706, 3.624, 6.202], [5.791, 1.655, 7.413], [10.295, 0.775, 0.326], [6.235, 9.479, 2.139], [9.439, 3.726, 7.687], [0.123, 7.855, 2.536], [7.236, 1.008, 0.087], [2.855, 6.181, 7.351], [9.372, 5.58, 3.024], [8.091, 5.265, 9.523], [4.346, 2.005, 9.748], [1.977, 2.397, 8.083], [2.135, 0.324, 10.034], [1.18, 1.184, 1.903], [3.976, 7.549, 2.633], [0.317, 2.103, 5.209], [5.148, 9.89, 5.938], [0.747, 5.325, 6.234], [3.99, 4.143, 8.079], [6.326, 10.141, 8.637], [7.569, 2.462, 3.946], [0.984, 4.668, 8.87], [8.627, 1.416, 8.807], [9.329, 3.847, 4.804], [4.558, 5.159, 2.082], [7.108, 7.738, 9.92], [9.935, 10.641, 4.138], [6.789, 5.128, 3.879], [6.927, 0.217, 4.578], [0.435, 4.488, 1.451], [10.757, 7.866, 5.625], [6.794, 3.116, 9.22], [0.001, 6.418, 10.579], [5.37, 5.771, 10.407], [4.911, 2.21, 4.773], [5.689, 7.651, 4.769], [1.783, 3.07, 0.025]], "Ti": [[4.364, 5.974, 8.716], [7.699, 8.365, 1.954], [6.524, 1.835, 5.548], [9.697, 4.779, 6.251], [10.757, 2.636, 1.08], [6.137, 9.533, 4.115], [3.899, 6.451, 0.938], [7.72, 6.665, 7.922], [1.343, 5.121, 10.632], [4.325, 9.767, 1.601], [10.452, 6.269, 1.768], [1.694, 7.193, 5.674], [7.108, 5.857, 0.262], [1.978, 7.842, 2.844], [5.169, 8.239, 6.558], [5.79, 3.596, 7.694], [1.593, 1.333, 6.465], [3.253, 9.947, 5.18], [9.53, 9.023, 4.934], [1.152, 10.423, 0.568]]}}, "run_times": ["melt and quench on the learned potential PET-MAD-S 1.6 (with VASP's single points, to correct its pressure), 6 runs (98 to 102 atoms): 4,325 to 5,045 s each on 4 vCPUs (Intel Xeon).", "r²SCAN+rVV10 relaxation in VASP, 6 runs (98 to 102 atoms): 880 to 4,953 s each on 16 vCPUs (AMD EPYC, Intel Xeon).", "r²SCAN response to a field in VASP, 4 runs (98 to 102 atoms): 2,691 to 3,389 s each on 16 vCPUs (AMD EPYC).", "r²SCAN response to a field in VASP (again, by damped steps, as the Born charges had missed their sum rule), 2 runs (102 atoms): 5,011 to 5,106 s each on 16 vCPUs (AMD EPYC).", "r²SCAN+rVV10 force constants in VASP, 4 runs (98 to 102 atoms): 1,406 to 3,796 s each on 16 vCPUs (AMD EPYC, Intel Xeon).", "r²SCAN+rVV10 elastic constants in VASP, 6 runs (98 to 102 atoms): 1,821 to 6,963 s each on 16 vCPUs (AMD EPYC, Intel Xeon).", "HSE06 levels in VASP, 4 runs (98 to 102 atoms): 321 to 547 s each on 16 vCPUs (AMD EPYC, Intel Xeon).", "r²SCAN optical spectrum in VASP, 4 runs (98 to 102 atoms): 870 to 1,558 s each on 16 vCPUs (AMD EPYC, Intel Xeon)."]}